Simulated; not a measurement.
{"formula": "BaZnF4", "space_group": "Cmc2_1", "property": "the electronic and static permittivities, Born charges and optical vibrations at Γ", "method": {"name": "the dielectric response, starting from the crystal as relaxed in PBEsol", "program": "our DFT code", "run_in": "PBEsol", "as_run": ["Our DFT code calculated the response to a field and the vibrations at Γ by perturbation theory in PBEsol, for the relaxed crystal."], "by_quantity": ["birefringence: PBEsol, of the electrons alone, at long wavelengths; in size", "refractive index: PBEsol, of the electrons alone, at long wavelengths"], "in_general": "Perturbation theory gives the electronic permittivity and, except in most magnets, the Born charges. Where it can't take the ground state's functional, another stands in. Harmonic vibrations give the ions' part. Against measurements, r²SCAN's electronic permittivity was typically 5% off (HSE06's 2%), at worst 31% high or 66% low, and the top frequency 3%. Across 120 crystals, r²SCAN's static permittivity was typically 4% off below 20, and 21% above. Our DFT code gives the electrons' response and force constants. A repeat uses VASP. Our own scripts take slopes where runs give only forces or Berry phases, impose symmetry and sum rules, find the modes, and apply Gonze and Lee's formulas."}, "notes": ["Our DFT code calculated the response to a field and the vibrations at Γ by perturbation theory in PBEsol, for the relaxed crystal."], "structure": {"cell": {"a": 4.171, "b": 14.568, "c": 5.824}, "sites": [["Ba", "4a", 0, 0.1491, 0], ["Zn", "4a", 0, 0.4136, 0.0431], ["F", "4a", 0, 0.0779, 0.5604], ["F", "4a", 0, 0.3007, 0.241], ["F", "4a", 0, 0.3334, 0.7701], ["F", "4a", 0, 0.4687, 0.3755]], "relaxed_in": "PBEsol", "starting_structure": "a measured one from the Crystallography Open Database"}, "values": {"electronic_permittivity": 2.57, "static_permittivity": 13.4, "refractive_index": 1.602, "birefringence": 0.039, "lowest_optical_vibration_at_Γ_in_cm⁻¹": 50, "highest_vibration_at_Γ_without_the_longitudinal_shift_in_cm⁻¹": 466, "highest_vibration_at_Γ_with_the_longitudinal_shift_in_cm⁻¹": 481}, "notes_on_the_results": {"notes": ["Electronic permittivity ε∞, with the ions held: 2.63 along a, 2.50 along b and 2.57 along c, with a mean of 2.57. Well below the gap and above the vibrations, the mean gives a refractive index of 1.602, and the birefringence is 0.039.", "Born charges in e, as means over directions: Ba +2.69 (principal values +2.33, +2.82 and +2.91), Zn +2.27, F1 −1.23 (principal values −1.73, −1.14 and −0.82), F2 −1.26 (principal values −1.46, −1.17 and −1.15), F3 −1.24 (principal values −1.45, −1.26 and −1.02), F4 −1.22 (principal values −1.59, −1.04 and −1.01). For a shift and a field along c they are +2.67, +2.32, −1.09, −1.21, −1.42 and −1.26.", "Static permittivity, with the ions free and the cell held: 10.5 along a, 19.4 along b and 10.5 along c, with a mean of 13.4. Of the 10.9 that the ions add to the mean, 4.16 comes from the vibration at 50 cm⁻¹ (kinetic energy 58% Ba and 34% F), 1.33 from that at 172 cm⁻¹ (78% F and 21% Zn) and 1.08 from that at 194 cm⁻¹ (87% F and 12% Ba). The polar vibrations' mean frequency, weighted by what each adds and taken over inverse squares, is 73 cm⁻¹.", "Optical vibrations at Γ, without the longitudinal shift, run from 50 to 466 cm⁻¹, and number 33. The lowest one's kinetic energy is 58% Ba and 34% F, and the highest one's 96% F. With the field that a long polar wave brings, the highest frequency in any direction is 481 cm⁻¹, and that vibration's kinetic energy is 87% F and 12% Zn."]}, "run_times": {"this_calculation": ["Our DFT code, PBEsol DFPT Γ-point phonons, permittivity and Born charges with their ground state (12 atoms, 48 k-points): 51 s on 16 vCPUs (AMD EPYC)."]}}